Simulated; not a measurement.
{"formula": "Sc4SeS5", "space_group": "C2/m", "property": "point defect", "of": {"defect": "S on Se's site"}, "method": {"name": "r²SCAN supercell at one k-point, searched from several starting structures in PBEsol, corrected for its size, and set against HSE06's band edges", "program": "VASP 6.6.1, with our DFT code for the band edges and the permittivity, and pydefect 0.10.1 for the correction"}, "notes": ["Charges from +2 to −2 were calculated, in a supercell of 50 atoms whose images lie 9.8 Å apart. There, at one mean-value k-point, away from Γ, VASP relaxed 16 defect structures with PBEsol, and then, with r²SCAN, the best at each charge that the defect held. A relaxation stops, often at its first step in the second functional, once it is predicted to gain under 4 meV more in the first or 8 meV in the second, and that gain is counted. One that runs out of steps may have up to 50 meV left. The size correction (after Kumagai and Oba) uses a static permittivity of 14 to 21 by axis, from our DFT code's perturbation theory with r²SCAN. That functional gives this crystal a direct gap of only 0.44 eV, so the permittivity is a rough one, from a coarse k-mesh that avoids the points of high symmetry.", "An electron that might trap itself beside it wasn't sought. Only the nearest neighbours are listed, so longer bonds may be left out."], "caution": "Some of these results are doubtful; see the notes after them.", "values": {"host_band_gap_eV": 0.99, "stable_charges": [0], "transition_levels": [], "formation_energy_with_fermi_level_at_valence_band_top_eV": {"0": -0.04}, "formation_energy_with_fermi_level_in_mid_gap_eV": -0.04, "growth_for_these_energies": {"favours_the_defect": "most", "chemical_potentials_from_elements_at_0_K_eV": {"S": -0.38, "Se": 0.0}, "in_equilibrium_with": ["the phases into which the crystal would decompose, in its place", "solid Sc₂S₃ from the Materials Project", "solid Sc₂Se₃ from the Materials Project"]}}, "structure": {"cell": {"a": 16.132, "b": 3.732, "c": 7.65, "beta": 105.49}, "sites": [["Sc", "4i", 0.1809, 0, 0.1175], ["Sc", "4i", 0.495, 0, 0.7297], ["Se", "2a", 0, 0, 0], ["S", "2c", 0, 0, 0.5], ["S", "4i", 0.3386, 0, 0.1343], ["S", "4i", 0.3379, 0, 0.674]], "relaxed_in": "r²SCAN", "starting_structure": "a calculated one from the Alexandria database"}, "ground_state": {"method": "r²SCAN", "program": "our DFT code", "energy_above_hull_meV_per_atom": 95, "magnetic_order": "none"}, "notes_on_the_results": {"notes": ["Aligned by the mean electrostatic potential, HSE06's valence-band top lies 0.28 eV below r²SCAN's, and its conduction-band bottom 0.27 eV above r²SCAN's, whose gap is 0.45 eV with the supercell's settings. Unless it is said below, a deep level stays put while those edges move, so its depth changes by that edge's shift.", "The defect is neutral at every Fermi level, with no level in the gap.", "At a charge of 0, it has 6 Sc at 2.71 to 2.76 Å, where Se had 6 Sc at 2.77 to 2.82 Å.", "These energies put the crystal 95 meV per atom above its competing phases of other formulas, so it is taken as level with them, which narrows the chemical potentials' range or fixes them.", "With the Fermi level at the valence-band top, the formation energy is 1.07 eV at a charge of +2. By these runs that charge is never stable, and in a larger cell the defect may not keep it.", "No growth is in equilibrium with so unstable a crystal. Its own atoms' chemical potentials are on average 0.10 eV higher than those that are used, and one element's may be many times that, which would shift the formation energies, but not the levels. When neutral it costs about nothing, so it mixes freely with the host.", "The remaining notes are on the crystal's structure and ground state.", "In r²SCAN, a gap as narrow as this crystal's is often half the real one, or less."], "on_the_method": {"known_error": "This sort of defect wasn't checked systematically, but donors' levels deeper than 0.1 eV were 0.4 eV from measured ones on average, and anion vacancies' 0.6 eV; formation energies were 0.5 eV off for Schottky and Frenkel pairs, nearly all in halides, and a like calculation of neutral oxygen vacancies was 0.8 eV off."}}, "run_times": {"this_property": ["Our DFT code, r²SCAN single point (10 atoms, 36 k-points): 7 s on 4 vCPUs (AMD EPYC).", "Our DFT code, HSE06 single point with band energies (10 atoms, 80 k-points, bands at 2 k-points): 2.3 min on 16 vCPUs (AMD EPYC).", "Our DFT code, r²SCAN single point with band energies (10 atoms, 96 k-points, bands at 4 k-points): 12 s on 4 vCPUs (AMD EPYC).", "Our DFT code, r²SCAN DFPT permittivity and Born charges with their ground state (10 atoms, 36 k-points): 82 s on 16 vCPUs (AMD EPYC).", "Our DFT code, r²SCAN DFPT Γ-point phonons with their ground state (10 atoms, 36 k-points): 5.0 min on 16 vCPUs (AMD EPYC).", "pydefect, finite-size charge corrections, 18 runs: 2 to 4 s each on 4 vCPUs (AMD EPYC), summing to 46 s.", "Its runs, timed or not, include those on the perfect crystal, and any on an element, but not those behind its hull of competing phases."]}}